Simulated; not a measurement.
{"formula": "RbLaCu2As2", "space_group": "P-3m1", "property": "relaxed structure and formation energy", "method": {"name": "r²SCAN", "program": "dft", "known_error": "On compounds other than oxides and halides in our tests, it missed measured formation enthalpies by 0.06 eV per atom and volumes by 1.6% on average. Its competing phases and elements may have used any of our builds. Put on one zero, their energies agreed within 0.13 meV per atom in nine of ten, but about one magnetic run in fifty ended in another state."}, "notes": ["A learned potential took the relaxation's first steps, and DFT finished it. No distortion of lower symmetry was looked for, except any that an order of spins or orbitals brings, so the crystal may be unstable against one.", "The hull is built from a list of measured and predicted phases of these elements, in the same method. Most of those were relaxed by a learned potential and then loosely by DFT, which in a few left the potential's cell as it was.", "In our tests the cohesive energies of 22 transition metals missed by 0.4 eV per atom on average, and a compound carries its elements' errors in proportion.", "Our list of phases has no other structure of this formula, so none was compared."], "caution": "Some of these results are doubtful; see the notes after them.", "values": {"formation_energy_eV_per_atom": -0.807, "energy_above_hull_meV_per_atom": 0, "cohesive_energy_eV_per_atom": 3.84, "band_gap_eV": 0.0, "states_at_fermi_level_per_eV_per_atom": 0.1, "unenhanced_sommerfeld_coefficient_mJ_per_K2_per_mol_of_atoms": 0.25, "density_g_per_cm3": 5.74, "volume_Å3_per_atom": 24.19, "magnetic_order": "none", "dimensions_of_bonding": 3, "is_polar": false, "nearest_neighbours_Å": {"Cu–As": 2.45, "La–As": 3.14, "Rb–Cu": 3.6}, "neighbours": {"Rb": "6 Cu at 3.60 Å, 6 As at 3.65 Å and 6 Rb at 4.24 Å", "La": "6 As at 3.14 Å and 6 Cu at 3.18 Å [LaAs₆ octahedron, angles 85 to 95°]", "Cu": "3 As at 2.45 Å, 3 La at 3.18 Å and 3 Rb at 3.60 Å [CuAs₃ trigonal plane]", "As": "3 Cu at 2.45 Å, 3 La at 3.14 Å and 3 Rb at 3.65 Å"}, "lowest_mixture_of_other_formulas": [{"formula": "LaAs", "space_group": "Fm-3m", "share_of_atoms": 0.333, "formation_energy_eV_per_atom": -1.838, "structure_is_from": "the Materials Project"}, {"formula": "RbAs", "space_group": "P2_12_12_1", "share_of_atoms": 0.333, "formation_energy_eV_per_atom": -0.569, "structure_is_from": "the Materials Project"}, {"formula": "Cu", "share_of_atoms": 0.333}], "energy_above_that_mixture_meV_per_atom": -4}, "structure": {"cell": {"a": 4.236, "c": 9.34}, "sites": [["Rb", "1a", 0, 0, 0], ["La", "1b", 0, 0, 0.5], ["Cu", "2d", "1/3", "2/3", 0.2829], ["As", "2d", "1/3", "2/3", 0.7105]], "relaxed_in": "r²SCAN", "before_relaxation": {"source": "a calculated one from the Alexandria database", "space_group": "P-3m1", "cell": {"a": 4.268, "c": 9.393}, "sites": [["Rb", "1a", 0, 0, 0], ["La", "1b", 0, 0, 0.5], ["Cu", "2d", "1/3", "2/3", 0.2859], ["As", "2d", "1/3", "2/3", 0.7083]]}}, "notes_on_the_results": {"notes": ["The states at the Fermi level are averaged over about 0.1 eV. Its bands overlap so little that this average may be what gives it most of them, so they and the Sommerfeld coefficient are only rough.", "Through its 6 As, La shares edges with 6 La and 6 Cu, and corners with 6 Cu. Through its 3 As, Cu shares edges with 3 La, and corners with 3 La and 6 Cu (Cu–As–Cu 120°). That count leaves out Rb.", "The formation energy is relative to bcc Rb, double hcp La, fcc Cu and black As (not its usual form).", "The relaxed crystal is itself among the listed phases, one from Alexandria.", "No lower state came from starting with parallel spins.", "It has no gap, as the valence and conduction bands overlap, by at least 0.18 eV.", "Its bands, in r²SCAN, touch or overlap only slightly, and that functional can close a real gap."]}, "run_times": {"relaxation_and_ground_state": ["The learned potential PET-MAD, first guess at the structure, which DFT may not use (6 atoms): 16 s on 4 vCPUs (AMD EPYC).", "r²SCAN single point, 5 runs (6 atoms): from 8 s (243 k-points, light settings) to 15 s (882 k-points) on 4 vCPUs (Intel Xeon), summing to 55 s.", "r²SCAN relaxation, 2 runs (6 atoms): 14 s (300 k-points, 3 steps) and 15 s (196 k-points, 6 steps) on 4 vCPUs (Intel Xeon).", "r²SCAN single point with band energies, 2 runs (6 atoms, 405 k-points): 14 s (bands at 9 k-points) and 18 s (bands at 192 k-points) on 4 vCPUs (Intel Xeon).", "r²SCAN single point with band energies (6 atoms, 405 k-points, bands at 611 k-points): 20 s on 16 vCPUs (Intel Xeon).", "Together these used 14 vCPU-minutes."]}}